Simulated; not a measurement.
{"formula": "Y3RuGa3", "space_group": "C2/m", "property": "relaxed structure and formation energy", "method": {"name": "r²SCAN", "program": "dft", "known_error": "On alloys and other crystals with few anions or none in our tests, it missed measured formation enthalpies by 0.05 eV per atom and volumes by 1.5% on average. Its competing phases and elements may have used any of our builds. Put on one zero, their energies agreed within 0.13 meV per atom in nine of ten, but about one magnetic run in fifty ended in another state."}, "notes": ["A learned potential took the relaxation's first steps, and DFT finished it. No distortion of lower symmetry was looked for, except any that an order of spins or orbitals brings, so the crystal may be unstable against one.", "The hull is built from a list of measured and predicted phases of these elements, in the same method. Most of those were relaxed by a learned potential and then loosely by DFT, which in a few left the potential's cell as it was.", "In our tests the cohesive energies of 22 transition metals missed by 0.4 eV per atom on average, and a compound carries its elements' errors in proportion.", "The states at the Fermi level are averaged over about 0.1 eV.", "A label such as Y1 counts that element's sites, in the structure's order.", "The formation energy is relative to hcp Y (ferromagnetic in r²SCAN, unlike the real metal; the moments lower that metal by about 40 meV per Y atom), hcp Ru and α-Ga.", "Our list of phases has no other structure of this formula, so none was compared."], "structure": {"cell": {"a": 10.768, "b": 4.26, "c": 14.25, "beta": 110.2}, "sites": [["Y", "4i", 0.0326, 0, 0.3819], ["Y", "4i", 0.1045, 0, 0.9241], ["Y", "4i", 0.2437, 0, 0.2336], ["Ru", "4i", 0.2605, 0, 0.5941], ["Ga", "4i", 0.3612, 0, 0.4562], ["Ga", "4i", 0.3907, 0, 0.9235], ["Ga", "4i", 0.4601, 0, 0.7662]], "relaxed_in": "r²SCAN", "before_relaxation": {"source": "a calculated one from the Alexandria database", "space_group": "C2/m", "cell": {"a": 10.93, "b": 4.218, "c": 14.31, "beta": 109.84}, "sites": [["Y", "4i", 0.0307, 0, 0.3815], ["Y", "4i", 0.108, 0, 0.9236], ["Y", "4i", 0.2422, 0, 0.2356], ["Ru", "4i", 0.2622, 0, 0.5978], ["Ga", "4i", 0.3633, 0, 0.458], ["Ga", "4i", 0.3912, 0, 0.9241], ["Ga", "4i", 0.464, 0, 0.767]]}}, "values": {"formation_energy_eV_per_atom": -0.684, "energy_above_hull_meV_per_atom": 13, "cohesive_energy_eV_per_atom": 4.57, "band_gap_eV": 0.0, "states_at_fermi_level_per_eV_per_atom": 0.66, "unenhanced_sommerfeld_coefficient_mJ_per_K2_per_mol_of_atoms": 1.56, "density_g_per_cm3": 6.25, "volume_Å3_per_atom": 21.91, "magnetic_order": "none", "dimensions_of_bonding": 3, "is_polar": false, "nearest_neighbours_Å": {"Ru–Ga": 2.47, "Ga–Ga": 2.6, "Y–Ga": 2.98, "Y–Ru": 3.02}, "neighbours": {"Y1": "4 Ru (2 at 3.02, 1 at 3.17 and 1 at 3.29 Å), 7 Ga at 3.02 to 3.32 Å and 4 Y (1 at 3.60, 1 at 3.67 and 2 at 3.76 Å)", "Y2": "7 Ga at 3.03 to 3.13 Å and 6 Y at 3.62 to 3.85 Å", "Y3": "6 Ga at 2.98 to 3.19 Å, 2 Ru at 3.26 Å and 6 Y at 3.60 to 3.85 Å", "Ru": "4 Ga (2 at 2.47, 1 at 2.55 and 1 at 2.65 Å) and 6 Y at 3.02 to 3.29 Å", "Ga1": "3 Ru (2 at 2.47 and 1 at 2.55 Å), 1 Ga at 2.81 Å and 6 Y at 2.98 to 3.32 Å", "Ga2": "2 Ga at 2.60 Å (106° apart) and 7 Y at 3.03 to 3.13 Å", "Ga3": "1 Ga at 2.60 Å, 1 Ru at 2.65 Å (Ga–Ga–Ru 115°) and 7 Y at 3.02 to 3.19 Å"}, "shortest_distances_of_other_pairs_Å": {"Ru–Ru": 3.37}, "lowest_mixture_of_other_formulas": [{"formula": "YGa", "space_group": "Cmcm", "share_of_atoms": 0.571, "formation_energy_eV_per_atom": -0.764, "structure_is_from": "the Materials Project"}, {"formula": "YRuGa", "space_group": "Pnma", "share_of_atoms": 0.429, "formation_energy_eV_per_atom": -0.606, "structure_is_from": "OQMD"}], "energy_above_that_mixture_meV_per_atom": 13}, "notes_on_the_results": {"notes": ["The relaxed crystal is itself among the listed phases, one from Alexandria.", "No lower state came from starting with parallel or opposed spins. The first, coarse run had moments, which died in the relaxation."]}, "run_times": {"relaxation_and_ground_state": ["The learned potential PET-MAD, first guess at the structure, which DFT may not use (14 atoms): 18 s on 4 vCPUs (AMD EPYC).", "r²SCAN single point, 2 runs (14 atoms): 19 s (120 k-points, light settings) and 35 s (36 k-points, spin-polarised) on 4 vCPUs (AMD EPYC).", "r²SCAN single point, 9 runs (14 atoms): from 17 s (288 k-points) to 32 s (120 k-points, spin-polarised, light settings) on 16 vCPUs, summing to 3.2 min.", "r²SCAN relaxation, 2 runs (14 atoms, 144 k-points, spin-polarised): 1.7 min (8 steps) and 2.3 min (11 steps) on 16 vCPUs (AMD EPYC).", "r²SCAN single point with band energies (14 atoms, 144 k-points, bands at 236 k-points): 25 s on 16 vCPUs (AMD EPYC).", "Together these used 2.1 vCPU-hours."]}}